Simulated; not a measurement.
{"formula": "Na5Br4Cl", "space_group": "Immm", "property": "band gap", "method": {"name": "HSE06, without phonons or spin–orbit coupling, but for the values that name the coupling", "program": "dft"}, "notes": ["The change that spin–orbit coupling makes to the gap is from HSE06 made self-consistent with it.", "Coordinates of k are in the reciprocal axes of the conventional cell."], "structure": {"cell": {"a": 4.122, "b": 5.841, "c": 20.634}, "sites": [["Na", "2a", 0, 0, 0], ["Na", "4i", 0, 0, 0.2013], ["Na", "4i", 0, 0, 0.4061], ["Br", "4j", 0.5, 0, 0.0991], ["Br", "4j", 0.5, 0, 0.3025], ["Cl", "2d", 0.5, 0, 0.5]], "relaxed_in": "r²SCAN+rVV10", "starting_structure": "a calculated one from the Alexandria database"}, "values": {"band_gap_eV": 5.54, "gap_type": "direct", "valence_top_at": "Γ", "conduction_bottom_at": "Γ", "least_direct_gap_eV": 5.54, "band_gap_with_spin_orbit_eV": 5.4, "least_direct_gap_with_spin_orbit_eV": 5.4}, "ground_state": {"method": "r²SCAN+rVV10", "program": "dft", "energy_above_hull_meV_per_atom": 5, "band_gap_eV": 5.02, "magnetic_order": "none"}, "notes_on_the_results": {"notes": ["The valence bands are as high at the zone-boundary point k = (0, 0, 1), to within 0.01 eV."], "on_the_method": {"known_error": "In our tests on ten ionic halides to which it gave 4 to 6 eV, HSE06 was 1.1 to 2.6 eV narrower than the measured band gap."}}, "run_times": {"this_property": ["HSE06 single point with band energies (10 atoms, 25 k-points, bands at 5 k-points): 9 s on 16 vCPUs (AMD EPYC).", "r²SCAN+SOC single point with band energies (10 atoms, 25 k-points, with a search for the band edges over many further k-points): 7 s on 16 vCPUs (AMD EPYC).", "HSE06+SOC single point with band energies (10 atoms, 25 k-points, bands at 1 k-point): 29 s on 16 vCPUs (AMD EPYC).", "r²SCAN single point, 2 runs (10 atoms): 6 s (40 k-points) and 14 s (160 k-points) on 4 vCPUs.", "r²SCAN single point with band energies, 2 runs (10 atoms, 40 k-points): 9 s (bands at 8 k-points) and 10 s (bands at 60 k-points) on 4 vCPUs.", "Together these used 15 vCPU-minutes."]}}